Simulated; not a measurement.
{"property": "XPS core-level shifts at a defect", "host": "Hf₀.₅Zr₀.₅O₂ in hafnia's polar orthorhombic form, with Hf and Zr in alternate (001) planes", "formula": "HfZrO4", "space_group": "Pc", "defect": "F on a site of O next to a vacancy of O", "symbol": "F_O–v_O(-3)", "charge": -3, "series": ["Core-level shifts of F in Hf₀.₅Zr₀.₅O₂ in hafnia's polar orthorhombic form, with Hf and Zr in alternate (001) planes", "Core-level shifts of the host's atoms around a guest on a site of O next to a vacancy of O in Hf₀.₅Zr₀.₅O₂ in hafnia's polar orthorhombic form, with Hf and Zr in alternate (001) planes"], "method": "Every value is calculated by DFT, and not measured, in the plane-wave PAW program VASP 6.6.1. The cell has 144 sites, on a lattice from r²SCAN in our DFT code, with one mean-value k-point, a cutoff of 410 eV and the PAW files F, Hf_sv_GW, O and Zr_sv. The start is the lowest state of this charge in an earlier search of many sites, shapes and spins, in r²SCAN and HSE06. Its relaxation is in the meta-GGA r²SCAN, as a closed shell. That state's bonds, charges and core levels are used to choose at most three atoms, within 5.5 Å of the defect. On that structure, r²SCAN, the screened hybrid HSE06 and the GGA PBEsol give each one's binding energy as the difference of two total energies (ΔSCF), without and with a whole core hole. Its electron leaves the cell, the valence electrons relax, and the atoms and the other core electrons are held. The hole has no spin, and there is no spin–orbit coupling. Such an energy holds a constant of the PAW file, so only its shift is given, from a reference in the same supercell. Our own code aligns each cell with the perfect one by its far atoms' core levels, and takes out the potential of a charged defect's images, as Kumagai and Oba's point charges (Phys. Rev. B 89, 195205) in the crystal's calculated static permittivity. Bader charges are from critic2, with the smooth valence density summed in the whole density's basins, so they can differ from all-electron ones. The warm-ups start from neutral atoms' density, which in a charged cell draws a harmless warning from VASP's mixer (BRMIX).", "definitions": "A positive shift is to a higher binding energy. It's that between two peaks of one sample, with one Fermi level, in the limit of few defects. A defect that moves the Fermi level also moves all the peaks together, which isn't counted. A charged defect's own potential is counted, with no screening by free carriers or by a nearby defect of the other sign. The initial-state part is from the Kohn–Sham core level in the ground state, and the screening part is the rest, which is negative where the electrons screen the hole better than at the reference. The final state is the one that an SCF with a closed shell reached, and there are no satellites, widths or intensities. Few atoms lie beside a dilute defect, so a shift doesn't show that its peak could be seen. A small v is a vacancy.", "lab_check": "This method missed its lab check, whose mark was a mean miss of 25%. On 36 shifts of a host's atom with one or two known bonds changed, r²SCAN's mean miss was 0.63 eV, or 56% of the measured shifts' mean size (59% in HSE06 and 52% in PBEsol). Of the 34 that were measured at 0.3 eV or more, it gave 33 the right sign and 1 almost no shift, but it gave the smaller shift of Si–H in silicon the wrong sign. All are lines of O, C, Si, Ge or As, so no metal's line was checked, and none was measured at a lone defect in a bulk crystal. They are of the same bond at a surface, at an interface or in a film, where its strain, screening and charge differ. Our shift was too large in 13 of the 14 where our defect was charged (mostly O–H), and too small in 15 of the 22 where it was neutral. On 6 shifts between two forms of a guest, mostly in heavily doped or implanted samples, r²SCAN's mean miss was 2.55 eV (89%), with every sign right. Most of that miss is from two shifts in SiO₂ between forms of opposite charge, which it made about 2.5 times too large.", "known_error": "In our tests in r²SCAN, a cell about twice as large moved 35 shifts at 16 charged defects by a mean 0.02 eV (1.5% of their mean size) and at most 0.08, and 12 shifts at 6 neutral ones by a mean 0.04 eV (6%) and at most 0.15, at a deep defect in silicon. A cutoff of 600 eV with harder PAW files for the light elements moved 20 shifts by a mean 0.01 eV (0.7%). Like atoms' core levels in the perfect cells differ by up to 0.04 eV, and mostly by under 0.01, so a shift of under 0.1 eV means little. Searching 61 defects again, with three times the random moves, found a lower state at 7 of their 183 stable charges (4%).", "lines": [{"line": "F 1s", "atom": "F1", "which": "the defect's own F", "neighbours_in_r²SCAN": "1 Hf at 2.14 Å, 2 Zr at 2.23 to 2.27 Å and 6 O at 2.51 to 2.77 Å", "Bader_charge_in_r²SCAN_e": -0.82, "against": "the line of F_O(+1) in the same crystal", "note": "With the hole the far atoms feel only part of the charge that they do of a hole in the perfect crystal (65% in PBEsol). So some charge may have fallen towards that hole, or another final state may lie close by, and this shift is less sure.", "shift_eV": {"r²SCAN": -1.0, "HSE06": -1.05, "PBEsol": -0.9}, "agreement_between_methods": "The three methods agree on the sign. They span 0.15 eV, or 15% of their mean size.", "parts_in_r²SCAN_eV": {"initial_state": -0.86, "screening": -0.14}, "alignment_and_images_included_in_r²SCAN_eV": -0.56, "reference_sites_in_r²SCAN": [{"neighbours": "2 Hf at 2.14 to 2.28 Å, 1 Zr at 2.32 Å and 5 O at 2.49 to 2.73 Å", "Bader_charge_e": -0.81}]}, {"line": "Zr 3d", "atom": "Zr2", "which": "the Zr whose bonds the defect changes most, or one of several such, which is on or near a site of its own, 1.7 Å from the nearest part of the defect", "neighbours_in_r²SCAN": "5 O at 2.21 to 2.75 Å, 1 F at 2.23 Å and 1 Zr at 3.04 Å", "Bader_charge_in_r²SCAN_e": 1.37, "against": "the line of Zr in the perfect crystal", "note": "With the hole the far atoms feel only part of the charge that they do of a hole in the perfect crystal (75% in PBEsol). So some charge may have fallen towards that hole, or another final state may lie close by, and this shift is less sure.", "shift_eV": {"r²SCAN": -3.52, "HSE06": -3.86, "PBEsol": -3.09}, "agreement_between_methods": "The three methods agree on the sign. They span 0.77 eV, or 22% of their mean size.", "parts_in_r²SCAN_eV": {"initial_state": -2.14, "screening": -1.38}, "alignment_and_images_included_in_r²SCAN_eV": -0.42, "reference_sites_in_r²SCAN": [{"neighbours": "7 O at 2.04 to 2.26 Å", "Bader_charge_e": 2.67}]}, {"line": "O 1s", "atom": "O18", "which": "the O whose bonds the defect changes most, or one of several such, which is on or near a site of its own, 5.4 Å from the nearest part of the defect", "neighbours_in_r²SCAN": "2 Hf at 2.06 to 2.17 Å and 2 Zr at 2.16 to 2.77 Å", "Bader_charge_in_r²SCAN_e": -1.34, "against": "the line of O on the same kind of site in the perfect crystal", "shift_eV": {"r²SCAN": -0.86, "HSE06": -0.9, "PBEsol": -0.85}, "shift_from_the_mean_line_of_all_its_sites_eV": {"r²SCAN": -0.65, "HSE06": -0.67, "PBEsol": -0.63}, "agreement_between_methods": "The three methods agree on the sign. They span 0.05 eV, or 6% of their mean size.", "parts_in_r²SCAN_eV": {"initial_state": -0.8, "screening": -0.06}, "alignment_and_images_included_in_r²SCAN_eV": -0.35, "reference_sites_in_r²SCAN": [{"is_this_atom's": true, "share": 0.25, "neighbours": "2 Hf at 2.12 to 2.24 Å and 2 Zr at 2.15 to 2.26 Å", "Bader_charge_e": -1.34, "shift_from_the_mean_eV": 0.21}, {"share": 0.25, "neighbours": "2 Hf at 2.13 to 2.25 Å and 2 Zr at 2.13 to 2.26 Å", "Bader_charge_e": -1.34, "shift_from_the_mean_eV": 0.23}, {"share": 0.25, "neighbours": "2 Hf at 2.04 to 2.13 Å and 1 Zr at 2.17 Å", "Bader_charge_e": -1.32, "shift_from_the_mean_eV": -0.22}, {"share": 0.25, "neighbours": "2 Zr at 2.04 to 2.16 Å and 1 Hf at 2.13 Å", "Bader_charge_e": -1.32, "shift_from_the_mean_eV": -0.22}]}], "structure_in_r²SCAN": {"shape": "One F lies 0.32 Å from a 3-fold site of O, with 1 Hf at 2.14 Å, 2 Zr at 2.23 to 2.27 Å and 6 O at 2.51 to 2.77 Å. A 3-fold site of O is empty, 3.24 Å from the F. Of the host's other atoms, these have drawn together: Hf–O from 3.28 to 2.74 Å and Zr–Zr from 3.76 to 3.04 Å. The empty site of O is of kind 3 of 4, which has 2 Hf at 2.04 to 2.13 Å and 1 Zr at 2.17 Å in the perfect crystal. The site of O that holds F is of kind 4 of 4, which has 2 Zr at 2.04 to 2.16 Å and 1 Hf at 2.13 Å in the perfect crystal.", "largest_force_eV_per_Å": 0.02, "triplet_above_the_closed_shell_at_this_structure_and_k_point_eV": 0.8, "nearest_and_most_shifted_atoms": {"columns": "atom, x, y and z (Å from the defect's middle), Bader charge (e), and initial-state shift (eV; F 1s, Hf 4f, O 1s and Zr 3d) from its own site in the perfect crystal, or for one of the defect's own atoms from its reference", "rows": ["F1 0.783 -0.271 -1.391 -0.82 -0.86", "Zr2 -0.409 1.044 -0.041 +1.37 -2.14", "Hf3 0.008 -1.321 2.038 +2.05 -0.71", "Hf4 -2.450 1.291 2.108 +1.88 -1.31", "Hf5 0.037 -1.412 -3.044 +2.66 -0.07", "Zr6 2.482 -1.423 -0.420 +2.65 -0.19", "O7 1.420 -2.673 -1.716 -1.34 -0.31", "O8 1.666 -0.251 1.225 -1.36 +0.07", "O9 -1.707 0.091 -1.558 -1.33 -0.75", "O10 3.275 0.275 -1.200 -1.32 -0.32", "O11 1.835 -0.395 -3.720 -1.33 -0.42", "O12 -1.411 2.771 0.904 -1.37 -0.41", "Zr13 -2.590 -1.072 -0.115 +2.10 -1.68", "O14 -3.418 -0.454 1.714 -1.33 -0.28", "O15 1.481 2.374 -1.798 -1.30 -0.78", "O16 -2.044 0.326 3.983 -1.34 -0.29", "O17 -1.303 2.637 -1.696 -1.35 -0.68", "O18 -3.964 -2.852 -1.738 -1.34 -0.80"]}, "references": {"F_O(+1)": "One F lies on a 3-fold site of O, with 2 Hf at 2.14 to 2.28 Å, 1 Zr at 2.32 Å and 5 O at 2.49 to 2.73 Å. The site of O that holds F is of kind 3 of 4, which has 2 Hf at 2.04 to 2.13 Å and 1 Zr at 2.17 Å in the perfect crystal."}, "primitive_cell_Å": ["0.0000 5.0511 0.0000", "-0.0077 0.0000 5.0781", "5.2654 0.0000 -0.0080"], "supercell_matrix": [[-2, 1, -1], [1, -2, -1], [-1, -2, 1]], "nearest_image_Å": 12.5}, "run_times": ["r²SCAN relaxation in VASP, with core levels and a triplet's single point, 2 runs (143 to 144 atoms): 876 to 919 s each on 16 vCPUs (AMD EPYC, Intel Xeon).", "r²SCAN relaxation of the perfect cell in VASP, with core levels (144 atoms): 748 s on 16 vCPUs (AMD EPYC).", "r²SCAN single point in VASP, and its Bader charges in critic2, 3 runs (143 to 144 atoms): 203 to 243 s each on 16 vCPUs (AMD EPYC, Intel Xeon).", "r²SCAN single points without a core hole and with each, in VASP, from a semilocal warm-up, 4 runs (143 to 144 atoms): 449 to 1,509 s each on 16 vCPUs (AMD EPYC, Intel Xeon).", "HSE06 single point without a core hole, in VASP, from a semilocal warm-up, 3 runs (143 to 144 atoms): 1,034 to 1,717 s each on 16 vCPUs (AMD EPYC, Intel Xeon).", "HSE06 single point with a core hole, in VASP, from a semilocal warm-up, 9 runs (143 to 144 atoms): 953 to 1,648 s each on 16 vCPUs (AMD EPYC, Intel Xeon).", "PBEsol single points without a core hole and with each, in VASP, from a semilocal warm-up, 4 runs (143 to 144 atoms): 162 to 975 s each on 16 vCPUs (AMD EPYC, Intel Xeon).", "PBEsol single point without a core hole, in VASP, from a semilocal warm-up (144 atoms): 122 s on 16 vCPUs (AMD EPYC)."]}